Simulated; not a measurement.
{"formula": "KRu(PO4)2", "space_group": "P-1", "property": "relaxed structure and formation energy", "method": {"name": "r²SCAN", "program": "dft", "known_error": "On oxides and halides in our tests, it missed measured formation enthalpies by 0.07 eV per atom and volumes by 1% on average. Its competing phases and elements may have used any of our builds. Put on one zero, their energies agreed within 0.13 meV per atom in nine of ten, but about one magnetic run in fifty ended in another state."}, "notes": ["A learned potential took the relaxation's first steps, and DFT finished it. No distortion of lower symmetry was looked for, except any that an order of spins or orbitals brings, so the crystal may be unstable against one.", "The hull is built from a list of measured and predicted phases of these elements, in the same method. Most of those were relaxed by a learned potential and then loosely by DFT, which in a few left the potential's cell as it was.", "In our tests the cohesive energies of 22 transition metals missed by 0.4 eV per atom on average, and a compound carries its elements' errors in proportion.", "A label such as O1 counts that element's sites, in the structure's order.", "The formation energy is relative to bcc K, hcp Ru, black P (measured enthalpies usually start from red P or else from white P, which lies higher) and O₂ molecules.", "Our list of phases has no other structure of this formula, so none was compared.", "Its gap is called direct or indirect in the zone of the magnetic cell, which is twice as large as the crystal's primitive cell and folds its bands.", "The calculation leaves out spin–orbit coupling, which is strong on Ru, and can change or remove the moments, and with them the order and any gap.", "r²SCAN can choose the wrong magnetic order, or give one to a crystal that really has none."], "caution": "Some of these results are doubtful; see the notes after them.", "structure": {"cell": {"a": 4.786, "b": 4.819, "c": 8.008, "alpha": 86.27, "beta": 86.13, "gamma": 65.24}, "sites": [["K", "1a", 0, 0, 0], ["Ru", "1b", 0, 0, 0.5], ["P", "2i", 0.37, 0.3687, 0.3013], ["O", "2i", 0.2317, 0.2383, 0.4517], ["O", "2i", 0.2603, 0.716, 0.3347], ["O", "2i", 0.2736, 0.7791, 0.6787], ["O", "2i", 0.2961, 0.3247, 0.1315]], "relaxed_in": "r²SCAN", "before_relaxation": {"source": "a calculated one, made by putting other elements into a structure from the Materials Project or the Crystallography Open Database and relaxing it with the learned potential PET-OMat", "space_group": "C2/m", "cell": {"a": 8.254, "b": 5.241, "c": 8.19, "beta": 92.89}, "sites": [["K", "2a", 0, 0, 0], ["Ru", "2c", 0, 0, 0.5], ["P", "4i", 0.3618, 0, 0.6941], ["O", "4i", 0.2321, 0, 0.5476], ["O", "4i", 0.3011, 0, 0.8629], ["O", "8j", 0.0264, 0.2601, 0.3312]]}}, "values": {"formation_energy_eV_per_atom": -1.993, "energy_above_hull_meV_per_atom": 0, "cohesive_energy_eV_per_atom": 5.05, "band_gap_eV": 1.01, "gap_is_direct": false, "least_direct_gap_eV": 1.04, "density_g_per_cm3": 3.28, "volume_Å3_per_atom": 13.93, "magnetic_order": "antiferromagnetic", "kind_of_order_is_decided_in_this_method": true, "net_moment_μB_per_formula_unit": 0.0, "dimensions_of_bonding": 3, "is_polar": false, "nearest_neighbours_Å": {"P–O": 1.48, "Ru–O": 1.91, "K–O": 2.8}, "neighbours": {"K": "10 O at 2.80 to 3.20 Å", "Ru": "6 O (2 at 1.91, 2 at 1.94 and 2 at 1.95 Å) [RuO₆ octahedron]", "P": "4 O (1 at 1.48, 2 at 1.56 and 1 at 1.57 Å)", "O1": "1 P at 1.56 Å and 1 Ru at 1.91 Å (P–O–Ru 141°)", "O2 and O3": "1 P at 1.56 to 1.57 Å, 1 Ru at 1.94 to 1.95 Å (P–O–Ru 136 to 137°) and 1 K at 2.86 to 3.03 Å", "O4": "1 P at 1.48 Å and 3 K (1 at 2.80, 1 at 3.10 and 1 at 3.20 Å)"}, "lowest_mixture_of_other_formulas": [{"formula": "RuO(PO4)", "space_group": "C2/c", "share_of_atoms": 0.583, "formation_energy_eV_per_atom": -1.666, "structure_is_from": "our own calculations"}, {"formula": "KPO3", "space_group": "P2_1/c", "share_of_atoms": 0.417, "formation_energy_eV_per_atom": -2.45, "structure_is_from": "the Materials Project"}], "energy_above_that_mixture_meV_per_atom": 0}, "notes_on_the_results": {"notes": ["The crystal's relaxation began in space group C2/m with 12 atoms in the primitive cell, and didn't keep that symmetry.", "Through its 6 O, Ru shares corners with 6 P. Through its 4 O, P shares corners with 3 Ru. That count leaves out K.", "Without a U, the gap in r²SCAN of a compound with moments on an open d shell can be several times too narrow."]}, "run_times": {"relaxation_and_ground_state": ["r²SCAN single point, 5 runs (12 atoms): from 6 s (72 k-points, light settings) to 15 s (48 k-points, spin-polarised) on 4 vCPUs, summing to 56 s.", "r²SCAN single point, 7 runs (spin-polarised): from 6 s (24 atoms, 36 k-points, light settings) to 29 s (24 atoms, 128 k-points) on 16 vCPUs, summing to 80 s.", "r²SCAN relaxation, 2 runs (spin-polarised): 12 s (12 atoms, 108 k-points, 6 steps) and 25 s (24 atoms, 45 k-points, 8 steps) on 16 vCPUs.", "r²SCAN single point with band energies, 3 runs (24 atoms, 128 k-points, spin-polarised): from 23 s (bands at 15 k-points) to 41 s (bands at 66 k-points) on 16 vCPUs, summing to 97 s.", "Together these used 61 vCPU-minutes."]}}